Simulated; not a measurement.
{"formula": "Y2W2C3", "space_group": "C2/m", "property": "plasma frequency and Fermi velocity", "method": {"name": "r²SCAN", "program": "The DFT code and BoltzTraP2 26.3.1", "known_error": "In our tests on 28 metals, its plasma frequencies missed the measured ones by 13% in the median and were mostly too high, most of all in the magnets Fe and FeSn, at 1.7 and 2.6 times the measured."}, "notes": ["BoltzTraP2 interpolated the bands from 1429 irreducible k-points. The sums over the Fermi surface are at 300 K, without spin–orbit coupling. The plasma frequency is Drude's, unscreened. All electrons are taken to have one mean free path λ, which isn't calculated. Correlations that make electrons heavier are left out."], "caution": "The crystal's structure or ground state is in some doubt; see the notes after the results.", "values": {"plasma_frequency_eV": 2.9, "rms_fermi_velocity_1e5_m_per_s": 3.64, "resistivity_times_mean_free_path_1e-16_ohm_m2": 22.8, "lowest_plasma_frequency_eV": 2.44, "highest_plasma_frequency_eV": 3.15, "resistivity_times_mean_free_path_along_best_axis_1e-16_ohm_m2": 19.6, "resistivity_times_mean_free_path_along_worst_axis_1e-16_ohm_m2": 32.6}, "structure": {"cell": {"a": 11.317, "b": 3.385, "c": 5.688, "beta": 107.23}, "sites": [["Y", "4i", 0.3866, 0, 0.6754], ["W", "4i", 0.1505, 0, 0.876], ["C", "2a", 0, 0, 0], ["C", "4i", 0.2721, 0, 0.24]], "relaxed_in": "r²SCAN", "starting_structure": "a guess, made by putting other elements into another crystal's structure, and relaxing or resizing it with learned potentials"}, "ground_state": {"method": "r²SCAN", "program": "dft", "energy_above_hull_meV_per_atom": 37, "magnetic_order": "none"}, "notes_on_the_results": {"notes": ["The plasma frequency is 3.15 eV at 23° from c, 3.07 along b and 2.44 at 10° from [101], with a root mean square of 2.90. On their own k-mesh, these sums have 0.36 states per eV and atom at the Fermi level.", "The resistivity times λ is 19.6 × 10⁻¹⁶ Ω m² at 19° from [10−1], 20.1 along b and 32.6 at 19° from [101], with a harmonic mean of 22.8.", "The remaining notes are on the crystal's structure and ground state.", "The crystal lies 37 meV per atom above another structure of this formula, one from OQMD in space group C2/m too but with its atoms arranged differently."]}, "run_times": {"this_property": ["r²SCAN single point with band energies, 5 runs (7 atoms, 432 k-points): from 8 s (bands at 214 k-points) to 13 s (bands at 1,429 k-points) on 16 vCPUs (AMD EPYC), summing to 51 s.", "BoltzTraP2, band interpolation and Boltzmann transport, 3 runs (7 atoms, 4 bands): from 3 s (214 irreducible k-points) to 9 s (1,429 irreducible k-points) on 4 vCPUs, summing to 15 s.", "Together these used 15 vCPU-minutes."]}}